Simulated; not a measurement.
{"property": "migration barrier of a dopant or an impurity", "host": "GaSb", "host_structure": "zinc-blende", "guest": "Au", "defect": "interstitial Au", "charge": 1, "unpaired_electrons": 0, "choice_of_charge": "A rough first look in r²SCAN tried the charges +1, 0 and −1. This one was taken as the lowest of those over part of the gap. It needn't be the stable one at a given Fermi level.", "definition": "The highest point of the lowest path that was found on which the guest can travel without end in at least one direction, counted from the defect's lowest form (a form is a relaxed local minimum), at a fixed charge and spin. As for diffusion in equilibrium, the path needn't pass through that form, though a guest that starts there has to get out of it first. The guest may take a host atom's site while that atom stays beside it (within 3.3 Å for the lowest form, unless the path has a lower one, and about 4.7 Å on the way, or 0.3 Å more in the larger cell). It leaves out the energy to form the defect, and any trapping at others.", "method": "Plane-wave PAW DFT in our DFT code, on the host's r²SCAN lattice, with the supercell fixed and all atoms free. Forms were relaxed from many starts and joined by climbing-image elastic bands, in r²SCAN at 420 eV, in 64 sites with 2×2×2 k-points. The search then went on from its low forms and hops in 128 sites with one mean-value k-point. In all it took 51 relaxations and 19 bands in r²SCAN. r²SCAN's barrier is from single points on the deciding structures, at 520 eV with 2×2×2 k-points. HSE06's adds to each of those the change from r²SCAN to HSE06 in the 64-site cell, where both relaxed the forms and the bands. HSE06 had no search of its own. The barrier has no spin polarisation. Single points at 420 eV, with the searches' k-points, then tested the lowest form and the highest saddle against r²SCAN's triplet and, if that lay under 2.5 eV above, against a start with opposite spins. Warnings about magnetism can come from those. A charged cell has a uniform background, and no correction, which would nearly cancel in a barrier. There is no zero-point, thermal, spin–orbit or added dispersion term.", "known_errors": "Against measured barriers of interstitials, r²SCAN missed 13 in covalent semiconductors, mostly silicon, by 0.11 eV on average (at worst 0.75 too low); 5 of H, Li and He in TiO₂, SnO₂ and In₂O₃ by 0.42 eV on average (at worst 1.15 too low); and 10 loosely measured ones, most in nitrides, by 0.43 eV on average (at worst 1.15 too low). HSE06 did about as well. None was of a halogen or in HfO₂, ZrO₂ or Al₂O₃, and a measured barrier can include trapping or be along a harder direction. The search can miss a lower form or path. A second one, with other random starts and twice the effort, moved 3 of 97 barriers by over 0.1 eV. VASP, on the same structures, came within 0.02 eV of 18 r²SCAN barriers of closed-shell defects in hosts with a gap, on average, and 0.11 at worst.", "migration_barrier_eV": {"r2SCAN": 0.39, "HSE06": 0.32}, "r2SCAN_barrier_is_for_travel": "in all three dimensions", "directions": {"about": "These are r²SCAN's as relaxed, and those by extent count from form A. Directions and planes are in the conventional cell, and stand for their equivalents, which together may span more dimensions than one path does. All but the lowest had a lighter search, and so are upper bounds.", "r2SCAN_barriers_by_extent_of_travel_eV": {"in all three dimensions": 0.43}}, "path": {"about": "Structures and energies here are r²SCAN's as relaxed, before the final single points, and energies count from form A. A letter stands for all of a form's copies by symmetry, and a hop may be taken either way. Up to five of the lowest forms are listed, with those on the path. Other atoms than those named may lie well off their sites. A hop's end can differ from its form's energy, since with few k-points the copies do, and since nearly alike structures count as one form.", "forms": {"A": {"r2SCAN_energy_eV": 0.0, "is": "Au between the sites. Nearest to the guest are 3 Ga at 2.62 to 2.65 Å and 3 Sb at 2.75 Å."}, "B": {"r2SCAN_energy_eV": 0.78, "is": "Au on a site of Ga, with a displaced Ga atom 2.5 Å from it. Nearest to the guest are 1 Ga at 2.48 Å and 4 Sb at 2.68 to 2.72 Å."}}, "hops": [{"hop": 1, "between": ["A", "A"], "largest_moves": "Au by 2.3 Å", "r2SCAN_energies_along_it_eV": [0.12, 0.19, 0.39, 0.43, 0.29, 0.08, 0.0], "is_the_highest": true}, {"hop": 2, "between": ["A", "A"], "largest_moves": "Au by 2.0 Å", "r2SCAN_energies_along_it_eV": [0.12, 0.2, 0.34, 0.25, 0.07, 0.0]}], "a_sequence_of_hops_that_repeats": [1, 2], "at_the_highest_saddle": "Nearest to the guest are 1 Ga at 2.62 Å, 4 Sb at 2.69 to 2.97 Å and 4 Ga at 3.06 to 3.23 Å."}, "r2SCAN_as_relaxed_by_sites_in_the_supercell_eV": {"64": 0.39, "128": 0.43, "64, for the larger cell's form and saddle": 0.39}, "structures": {"about": "The cells are the host's r²SCAN ones. The atoms are those within 4.5 Å of the guest, in Å from it, as r²SCAN relaxed them. The saddle needn't lie beside the lowest form.", "space_group": "F-43m (216)", "conventional_cell_ang": [[6.132, 0.0, 0.0], [0.0, 6.132, 0.0], [0.0, 0.0, 6.132]], "supercell_ang": [[0.0, 12.265, 12.265], [12.265, 0.0, 12.265], [12.265, 12.265, 0.0]], "lowest_form": ["Au 0.00 0.00 0.00", "Ga -2.32 -0.85 -0.86", "Ga 0.87 -0.86 2.35", "Ga 0.87 2.35 -0.86", "Sb -0.75 0.79 -2.52", "Sb 2.52 0.77 0.77", "Sb -0.75 -2.52 0.79", "Ga -2.22 2.23 2.23", "Sb -3.78 0.71 0.71", "Sb -0.70 0.71 3.80", "Sb -0.70 3.80 0.71", "Sb 2.32 -2.31 -2.30", "Ga 0.83 -3.92 -0.81", "Ga 0.83 -0.81 -3.92", "Ga 3.93 -0.81 -0.81"], "highest_saddle": ["Au 0.00 0.00 0.00", "Ga -0.06 -0.04 -2.62", "Sb 1.66 -1.76 -1.17", "Sb -1.78 1.69 -1.12", "Sb 1.45 1.52 1.99", "Sb -1.60 -1.53 1.98", "Ga 3.03 -0.08 0.44", "Ga -0.02 -3.12 0.44", "Ga -0.14 3.12 0.47", "Ga -3.20 0.04 0.46", "Ga -0.08 -0.01 3.57"]}, "warnings_in_any_run_including_those_set_aside": {"cutoff_below_recommended": "The cutoff of 420 eV is below the recommended 500 eV.", "lost_moment": "An atom or the cell lost its initial magnetic moment.", "neb_end_point": "The first end point has a residual force of 0.0515 eV/Å, so the barrier from this end point is underestimated."}, "run_times": ["a first look at one charge, with several r²SCAN relaxations side by side, in our DFT code (65 atoms): 1,279 s on 16 vCPUs (AMD EPYC).", "a stretch of the search, which is many r²SCAN relaxations and elastic bands, in our DFT code, 3 runs (65 to 129 atoms): 1,899 to 6,551 s each on 16 vCPUs (AMD EPYC).", "r²SCAN single point, in our DFT code, 2 runs (65 atoms): 84 to 377 s each on 16 vCPUs (AMD EPYC, Intel Xeon).", "r²SCAN single point, at the higher cutoff and on the finer mesh, in our DFT code, 3 runs (129 atoms): 264 to 295 s each on 16 vCPUs (AMD EPYC).", "relaxations in r²SCAN and then in HSE06, in our DFT code (65 atoms): 442 s on 16 vCPUs (AMD EPYC).", "elastic bands in r²SCAN and then in HSE06, with their ends' relaxations, in our DFT code, 2 runs (65 atoms): 914 to 948 s each on 32 vCPUs (AMD EPYC).", "HSE06 single point, in our DFT code (65 atoms): 435 s on 16 vCPUs (AMD EPYC).", "r²SCAN single points that test a closed shell against spin-polarised states, in our DFT code (129 atoms): 534 s on 16 vCPUs (AMD EPYC).", "r²SCAN and HSE06 single points that test a closed shell against spin-polarised states, in our DFT code, 2 runs (65 atoms): 2,210 to 2,366 s each on 16 vCPUs (AMD EPYC)."]}